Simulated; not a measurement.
{"formula": "PtN2S2", "space_group": "C2/m", "property": "point defect", "of": {"defect": "P on N's site"}, "method": {"name": "HSE06 supercell at one k-point, with the atoms held where r²SCAN+rVV10 left them after a search in PBEsol, and corrected for its size", "program": "VASP 6.6.1, with our DFT code for the band gap and the permittivities, and pydefect 0.10.1 for the correction"}, "notes": ["Charges from +2 to −2 were calculated, in a supercell of 60 atoms whose images lie 10.6 Å apart. There, at one mean-value k-point, away from Γ, VASP relaxed 16 defect structures with PBEsol, and then, with r²SCAN+rVV10, the best at each charge that the defect held. A relaxation stops, often at its first step in the second functional, once it is predicted to gain under 4 meV more in the first or 8 meV in the second, and that gain is counted. One that runs out of steps may have up to 50 meV left. The size correction (after Kumagai and Oba) uses a static permittivity of 2.9 to 9.4 by axis.", "An electron that might trap itself beside it wasn't sought. Only the nearest neighbours are listed, so longer bonds may be left out.", "In such a compound of Pt, HSE06's gap may be too wide as well as too narrow, and the levels' depths err with it.", "The remaining notes are on the crystal's structure and ground state.", "The gap in r²SCAN+rVV10 is typically 20 to 30% too narrow, by our tests."], "caution": "Some of these results are doubtful; see the notes after them.", "values": {"host_band_gap_eV": 2.67, "stable_charges": [0], "transition_levels": []}, "structure": {"cell": {"a": 6.117, "b": 3.528, "c": 9.237, "beta": 95.18}, "sites": [["Pt", "2a", 0, 0, 0], ["N", "4i", 0.0416, 0, 0.45], ["S", "4i", 0.3149, 0, 0.8651]], "relaxed_in": "r²SCAN+rVV10", "starting_structure": "a calculated one from the Alexandria database"}, "ground_state": {"method": "r²SCAN+rVV10", "program": "our DFT code", "energy_above_hull_meV_per_atom": 20, "magnetic_order": "none"}, "notes_on_the_results": {"notes": ["VASP then ran HSE06 on two of the defect's structures and on the perfect cell, with the atoms held. Those are the states that were stable in r²SCAN or might become so, and the hybrid hasn't tested any other charge. The valence-band top is the perfect cell's highest level, moved by r²SCAN's step from its k-point to the true top, and the gap of 2.7 eV is HSE06's by our DFT code. These values leave out spin–orbit coupling, which narrows the ground state's gap by 0.05 eV.", "A carrier is widely spread in the hybrid. In so small a cell its exchange with itself and the size correction then make its level too deep, so that isn't settled.", "A charge of +1 isn't counted, since its last carriers are probably the band's own, which only so small a cell holds near the defect.", "As the Fermi level rises through the gap, the defect's charge seems to go from +1 to 0. (+1/0) isn't settled, and came out 0.02 eV above the valence-band top and 2.65 eV below the conduction-band bottom. No negative state was found to be stable in the gap.", "Counting from the valence-band top, the study from r²SCAN+rVV10's energies, in the same gap, has no level in the gap.", "At a charge of 0, it has 1 N at 1.48 Å, where N had 1 N at 1.09 Å. At a charge of +1, with one unpaired electron and 33% of the atoms' spin on four S, it has 1 N at 1.49 Å, where N had 1 N at 1.09 Å.", "At a charge of +1, HSE06 leaves a force of 0.7 eV/Å, net of any in the perfect cell, on an atom, so that state might gain up to some tenths of an eV by relaxing. At a charge of +1 a carrier has a wide orbital, which in so small a cell gains up to 0.11 eV too much by exchange with itself, so it may be bound that much less."], "on_the_method": {"known_error": "This sort of defect wasn't checked systematically, but donors' levels deeper than 0.1 eV were 0.3 eV from measured ones on average, and anion vacancies' 0.5 eV."}}, "run_times": {"this_property": ["Our DFT code, r²SCAN single point, 2 runs (5 atoms): 5 s (98 k-points) and 11 s (384 k-points) on 4 vCPUs (AMD EPYC).", "Our DFT code, r²SCAN single point with band energies, 3 runs (5 atoms, 98 k-points): from 5 s (bands at 15 k-points) to 8 s (bands at 165 k-points) on 4 vCPUs (AMD EPYC), summing to 19 s.", "Our DFT code, HSE06 single point with band energies (5 atoms, 98 k-points, bands at 10 k-points): 47 s on 16 vCPUs (AMD EPYC).", "Our DFT code, r²SCAN single point with band energies (5 atoms, 192 k-points, bands at 4 k-points): 6 s on 4 vCPUs (AMD EPYC).", "Our DFT code, r²SCAN DFPT Γ-point phonons, permittivity and Born charges with their ground state (5 atoms, 192 k-points, further k-points of its own for the field's response): 28 s on 16 vCPUs (AMD EPYC).", "pydefect, finite-size charge corrections, 16 runs: 2 to 3 s each on 4 vCPUs, summing to 39 s.", "Its runs, timed or not, include those on the perfect crystal, and the semilocal search for the defect's structures."]}}